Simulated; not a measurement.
{"formula": "Nd2As4O9", "space_group": "P-1", "property": "refractive index and optical absorption", "method": {"name": "r²SCAN by independent particles, moved to HSE06's gap, without excitons, local fields, phonons or spin–orbit coupling", "program": "our DFT code"}, "notes": ["The 4f electrons of Nd are held in the core, so every transition from or to them is missing, and the real crystal can absorb light below these onsets.", "Coordinates of k are in the reciprocal axes of the conventional cell.", "The remaining notes are on the crystal's structure and ground state.", "Nd is calculated as trivalent, with its 4f electrons held in the core, so their moment and levels are left out. Its PAW file is pslibrary's, regenerated with an added f projector that was set by agreement with VASP.", "The gap in r²SCAN is usually too narrow, but the 4f levels that are left out, above all Pr's and Tb's, can really lie inside a wide gap, and make the real one narrower still."], "structure": {"cell": {"a": 6.911, "b": 7.686, "c": 9.709, "alpha": 96.06, "beta": 104.14, "gamma": 104.46}, "sites": [["Nd", "2i", 0.2198, 0.0321, 0.4054], ["Nd", "2i", 0.2485, 0.5574, 0.3809], ["As", "2i", 0.1774, 0.2767, 0.0644], ["As", "2i", 0.2515, 0.4208, 0.7123], ["As", "2i", 0.3077, 0.8482, 0.7049], ["As", "2i", 0.3179, 0.7394, 0.0827], ["O", "2i", 0.0034, 0.2761, 0.6709], ["O", "2i", 0.1013, 0.8157, 0.9932], ["O", "2i", 0.1281, 0.9554, 0.6274], ["O", "2i", 0.1388, 0.6032, 0.6423], ["O", "2i", 0.1794, 0.516, 0.1152], ["O", "2i", 0.2219, 0.2512, 0.2438], ["O", "2i", 0.3436, 0.3691, 0.5616], ["O", "2i", 0.3621, 0.8358, 0.2602], ["O", "2i", 0.409, 0.8336, 0.5532]], "relaxed_in": "r²SCAN", "starting_structure": "a calculated one from the Materials Project"}, "values": {"refractive_index_at_long_wavelengths": 1.93, "electronic_permittivity": 3.74, "refractive_index_at_589_nm": 1.98, "refractive_index_at_589_nm_by_polarisation": {"at 23° from c": 1.94, "at 34° from a": 1.98, "at 16° from b": 2.01}, "birefringence_at_long_wavelengths": 0.062, "birefringence_at_589_nm": 0.068, "abbe_number": 31, "onset_of_direct_absorption_at_1_per_μm_eV": 4.65, "onset_above_band_gap_eV": 0.12, "onset_of_direct_absorption_at_10_per_μm_eV": 5.17, "direct_absorption_at_589_nm_per_μm": 0, "efficiency_of_an_ideal_solar_cell_0.5_μm_thick_by_direct_absorption_percent": 0.0}, "ground_state": {"method": "r²SCAN", "program": "our DFT code", "energy_above_hull_meV_per_atom": 1, "magnetic_order_without_4f_moments": "none"}, "notes_on_the_results": {"notes": ["Every transition is moved up by 0.80 eV, which makes the least direct gap 4.62 eV, as in HSE06. The band gap in HSE06 is 4.53 eV, and without phonons nothing is absorbed between the two.", "The transition across r²SCAN's least direct gap, at a point near k = (0.05, −0.03, 0.07), is weak: its Kane energy 2|p|²/m is 0.23 eV, as a mean over polarisations. The first transition at that point whose mean Kane energy is 1 eV or more lies 0.90 eV higher.", "Some polarisation reaches 1 per μm at 4.62 eV, and at 4.89 eV all of them do, a spread of 0.27 eV. The first polarisation lies at 33° from c and the last at 38° from b, 73° apart.", "Up to 12 eV, the mean ε₂, smoothed, has a peak of 4.5 at 10.2 eV.", "The onsets share the error of HSE06's gap. In our tests on crystals other than halides to which it gave 4 to 6 eV, HSE06 missed 14 measured band gaps by 0.4 eV on average, nearly always too narrow, and 28 edges of absorption by as much, either way."], "on_the_method": {"known_error": "We have no test with 4f electrons held in the core, and in our tests on 54 other crystals with direct gaps over 1.2 eV, it missed the refractive index measured below the gap by 3% on average."}}, "run_times": {"this_property": ["Our DFT code, HSE06 single point with band energies (30 atoms, 18 k-points, bands at 8 k-points): 8.6 min on 16 vCPUs (AMD EPYC).", "Our DFT code, r²SCAN single point with independent-particle optics, 2 runs (30 atoms, 48 k-points): 39 s (1 k-point for the optics, 75 empty bands) and 20 min (118 empty bands) on 16 vCPUs (AMD EPYC).", "Together these used 7.7 vCPU-hours."]}}